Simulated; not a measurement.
{"formula": "MnGa2Se3S", "space_group": "P1", "property": "surface energy and band edges", "of": {"face": "(1 0 0)", "terminations": ["Se, with Mn at 0.71 Å beneath it as cut", "Se, with Ga at 0.60 Å beneath it as cut"]}, "method": {"name": "r²SCAN on a slab", "program": "dft"}, "notes": ["The cut breaks 2.9 Ga–Se (2.42 Å) and 2.9 Mn–Se (2.55 Å) bonds per nm², for the two new faces together.", "The slab's two sides differ, so its energy and stress are their means, and any pair of numbers is in the order of the terminations.", "The slab is bare and stoichiometric. A learned potential (PET-OMat) chose its cut.", "The remaining notes are on the crystal's structure and ground state.", "r²SCAN can choose the wrong magnetic order, or give one to a crystal that really has none."], "caution": "Some of these results are doubtful; see the notes after them.", "values": {"mean_surface_energy_J_per_m2": null, "ionisation_energy_eV": null, "electron_affinity_eV": null}, "structure": {"cell": {"a": 5.617, "b": 5.674, "c": 6.647, "alpha": 115.18, "beta": 114.21, "gamma": 90.54}, "sites": [["Mn", "1a", 0, 0, 0], ["Ga", "1a", 0.2412, 0.7315, 0.4869], ["Ga", "1a", 0.4842, 0.4854, 0.9931], ["Se", "1a", 0.104, 0.5861, 0.7231], ["Se", "1a", 0.6048, 0.1196, 0.7238], ["Se", "1a", 0.8573, 0.8676, 0.2614], ["S", "1a", 0.372, 0.3828, 0.2475]], "relaxed_in": "r²SCAN", "starting_structure": "a calculated one from the Open Quantum Materials Database", "slab": {"atoms": 70, "thickness_A": 25.0, "surface_cell": {"a": 6.65, "b": 10.41, "gamma": 80.0}}}, "ground_state": {"method": "r²SCAN", "program": "dft", "energy_above_hull_meV_per_atom": 4, "magnetic_order": "antiferromagnetic"}, "notes_on_the_results": {"notes": ["As cut, the slab has an electric field inside, from a polar cut or from charge that passes between its sides, and it wasn't relaxed. Another termination of this face needn't have one. Such a field tilts a slab's levels, and makes its energy depend on its thickness. So its figures are unreliable, and none is given as a value.", "The remaining notes are on the crystal's structure and ground state.", "Without a U, the gap in r²SCAN of a compound with moments on an open d shell can be several times too narrow."], "on_the_method": {"known_error": "None applies, since it gives no value."}}, "run_times": {"this_property": ["The learned potential PET-OMat, first guess at the structure, which DFT may not use (14 atoms): 7 s on 4 vCPUs (AMD EPYC).", "The learned potential PET-OMat, screening and relaxations of candidate slabs, 6 runs (at most 96 atoms): from 64 s (1 face) to 3.3 min (13 faces) on 16 vCPUs, summing to 11 min.", "r²SCAN single point, 33 runs (spin-polarised): from 9 s (14 atoms, 40 k-points) to 13 min (70 atoms, 54 k-points, cell with vacuum) on 16 vCPUs, summing to 1.8 h.", "r²SCAN single point (14 atoms, 30 k-points, spin-polarised): 33 s on 4 vCPUs (Intel Xeon).", "r²SCAN relaxation in a fixed cell, 2 runs (4 k-points, spin-polarised, cell with vacuum): 4.1 min (56 atoms, 12 steps) and 4.1 min (84 atoms, 7 steps) on 16 vCPUs (AMD EPYC).", "r²SCAN single point with band energies (84 atoms, 9 k-points, bands at 14 k-points, spin-polarised, cell with vacuum): 6.0 min on 16 vCPUs (AMD EPYC).", "r²SCAN single point with band energies (14 atoms, 24 k-points, bands at 1 k-point, spin-polarised): 34 s on 4 vCPUs (AMD EPYC).", "HSE06 single point with band energies (14 atoms, 24 k-points, bands at 5 k-points, spin-polarised): 55 s on 16 vCPUs (AMD EPYC).", "HSE06 single point (56 atoms, 4 k-points, spin-polarised, cell with vacuum): 11 min on 16 vCPUs (AMD EPYC).", "Together these used 39 vCPU-hours.", "These runs were for 9 cuts of its faces together."]}}